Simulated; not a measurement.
{"formula": "NbSe2", "space_group": "P6_3/mmc", "property": "orbital make-up of the electronic states", "method": {"name": "r²SCAN+rVV10, with Löwdin's projections of the states", "program": "our DFT code", "known_error": "In our tests on 61 crystals, our DFT code and VASP agreed within 0.05 eV on a centre and 1 point on a share nine times in ten, but another choice of orbitals often changes a share by 10 to 60% of itself, and typically moves a centre by 0.1 eV, or by 0.3 for an early metal's d and 0.7 for a metal's p."}, "notes": ["Our DFT code projects the states on free atoms' orbitals, made orthogonal by Löwdin's method, and our own script averages over energy, so counts and shares are approximate.", "A shell's centre is the mean energy of the middle 80% of its filled states, over all its element's atoms, and its marks are the means around their 10% and 90% points. Its count includes its share of the bonds, so a formally empty shell has one too.", "Energies are from the Fermi level, and states are counted down to −17 eV. A shell may have gaps between its marks, so its centre is a mean and needn't be a level. Weight in a distant band can pull a mark far out, and the centre too.", "Densities of states are of both spins, and are converged to about 5%, except beside narrow peaks and in dips. Those at the Fermi level are averaged over about 0.1 eV, so beside a steep edge they take in its tail.", "The rest of the states lies in shells that aren't named, such as most elements' outer s, or in no orbital, as between the atoms. Most metals' empty p shells aren't projected on, so their neighbours' counts and shares take in part of that weight.", "These states are calculated without spin–orbit coupling, which would split Se 4p.", "The remaining notes are on the crystal's structure and ground state.", "r²SCAN+rVV10 can give a metal moments that are too large, or that the real one lacks, and can choose the wrong order."], "caution": "The crystal's structure or ground state is in some doubt; see the notes after the results.", "structure": {"cell": {"a": 3.472, "c": 12.993}, "sites": [["Nb", "2c", "1/3", "2/3", 0.25], ["Se", "4f", "1/3", "2/3", 0.6216]], "relaxed_in": "r²SCAN+rVV10", "starting_structure": "a calculated one from the Materials Project"}, "values": {"filled_shells": {"Nb 4d": {"electrons_per_atom": 4.0, "centre_eV": null, "lower_mark_eV": null, "upper_mark_eV": -0.7}, "Se 4p": {"electrons_per_atom": 4.3, "centre_eV": -2.98, "lower_mark_eV": -4.9, "upper_mark_eV": -1.2}}, "states_at_the_fermi_level_per_eV_per_atom": 0.28, "mean_states_per_eV_per_atom_in_ranges_from_the_fermi_level": {"−1.5 to 0 eV": 0.53, "−0.3 to 0 eV": 0.17, "0 to 0.3 eV": 0.56, "0 to 1.5 eV": 0.23}, "shares_at_the_fermi_level_percent": {"Nb 4d": 73, "Se 4p": 21, "the rest": 6}, "states_at_the_fermi_level_per_eV_per_atom_of_its_element": {"Nb 4d": 0.61, "Se 4p": 0.089}}, "ground_state": {"method": "r²SCAN+rVV10", "program": "our DFT code", "energy_above_hull_meV_per_atom": 0, "magnetic_order": "ferromagnetic", "kind_of_order_is_decided_in_this_method": false}, "notes_on_the_results": {"notes": ["Part of Nb 4d lies far down, among the s bands, which pull its lower mark down to −8.1 eV, and can pull its centre too, which comes out at −2.90 eV, so neither is given as a value.", "Within 1.5 eV of the Fermi level the density of states, per eV and atom and averaged over about 0.1 eV, is highest (1.15) at the lower end of that range. Within 1.5 eV of the Fermi level it is lowest (0.028) at +1.20 eV.", "The remaining notes are on the crystal's structure and ground state.", "The magnetic order is undecided, since the lowest states are too close to rank with confidence."]}, "run_times": {"this_property": ["Our DFT code, r²SCAN+rVV10 single point with density of states (6 atoms, 432 k-points, 2,420-point k-mesh for the density of states, spin-polarised): 17 s on 16 vCPUs (AMD EPYC)."]}}